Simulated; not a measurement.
{"formula": "Sc2Ir3Si", "space_group": "P6_3/mmc", "property": "relaxed structure and formation energy", "method": {"name": "r²SCAN", "program": "dft", "known_error": "On alloys and other crystals with few anions or none in our tests, it missed measured formation enthalpies by 0.05 eV per atom and volumes by 1.5% on average. Its competing phases and elements may have used any of our builds. Put on one zero, their energies agreed within 0.13 meV per atom in nine of ten, but about one magnetic run in fifty ended in another state."}, "notes": ["A learned potential took the relaxation's first steps, and DFT finished it. No distortion of lower symmetry was looked for, except any that an order of spins or orbitals brings, so the crystal may be unstable against one.", "The values with spin–orbit coupling rest on a further run, with no atom moved. All the others leave it out.", "The hull is built from a list of measured and predicted phases of these elements, in the same method. Most of those were relaxed by a learned potential and then loosely by DFT, which in a few left the potential's cell as it was.", "In our tests the cohesive energies of 22 transition metals missed by 0.4 eV per atom on average, and a compound carries its elements' errors in proportion.", "The states at the Fermi level are averaged over about 0.1 eV.", "The formation energy is relative to hcp Sc (ferromagnetic in r²SCAN, unlike the real metal; the moments lower that metal by about 40 meV per Sc atom), fcc Ir and diamond Si."], "structure": {"cell": {"a": 5.382, "c": 7.583}, "sites": [["Sc", "4f", "1/3", "2/3", 0.0612], ["Ir", "6h", 0.8304, 0.6608, 0.25], ["Si", "2a", 0, 0, 0]], "relaxed_in": "r²SCAN", "before_relaxation": {"source": "a guess, made by putting other elements into another crystal's structure, and relaxing or resizing it with learned potentials", "space_group": "P6_3/mmc", "cell": {"a": 5.371, "c": 7.569}, "sites": [["Sc", "4f", "1/3", "2/3", 0.063], ["Ir", "6h", 0.83, 0.66, 0.25], ["Si", "2a", 0, 0, 0]]}}, "values": {"formation_energy_eV_per_atom": -1.059, "energy_above_hull_meV_per_atom": 17, "cohesive_energy_eV_per_atom": 6.74, "band_gap_eV": 0.0, "states_at_fermi_level_per_eV_per_atom": 0.5, "unenhanced_sommerfeld_coefficient_mJ_per_K2_per_mol_of_atoms": 1.17, "density_g_per_cm3": 12.13, "volume_Å3_per_atom": 15.85, "magnetic_order": "none", "formation_energy_with_spin_orbit_eV_per_atom": -1.052, "band_gap_with_spin_orbit_eV": 0.0, "states_at_fermi_level_with_spin_orbit_per_eV_per_atom": 0.48, "dimensions_of_bonding": 3, "is_polar": false, "nearest_neighbours_Å": {"Ir–Si": 2.47, "Sc–Ir": 2.81}, "neighbours": {"Sc": "9 Ir (3 at 2.81 and 6 at 3.05 Å), 4 Sc (1 at 2.86 and 3 at 3.24 Å) and 3 Si at 3.14 Å", "Ir": "2 Si at 2.47 Å, 4 Ir (2 at 2.64 and 2 at 2.74 Å) and 6 Sc (2 at 2.81 and 4 at 3.05 Å) [icosahedron]", "Si": "6 Ir at 2.47 Å and 6 Sc at 3.14 Å [icosahedron]"}, "shortest_distances_of_other_pairs_Å": {"Si–Si": 3.79}, "lowest_mixture_of_other_formulas": [{"formula": "Sc3Ir7Si4", "space_group": "C2/m", "share_of_atoms": 0.583, "formation_energy_eV_per_atom": -1.044, "structure_is_by_analogy": true}, {"formula": "ScIr", "space_group": "Pm-3m", "share_of_atoms": 0.417, "formation_energy_eV_per_atom": -1.122, "structure_is_from": "the Materials Project"}], "energy_above_that_mixture_meV_per_atom": 17}, "notes_on_the_results": {"notes": ["Another structure of this formula, one from Alexandria in space group R-3m, lies 11 meV per atom above the crystal.", "The relaxed crystal is itself among the listed phases, one built by analogy with a form of Sc₂Co₃Si.", "No lower state came from starting with parallel spins."]}, "run_times": {"relaxation_and_ground_state": ["The learned potential PET-MAD, first guess at the structure, which DFT may not use (12 atoms): 8 s on 4 vCPUs (AMD EPYC).", "r²SCAN single point, 5 runs (12 atoms): from 8 s (245 k-points, light settings) to 16 s (567 k-points) on 4 vCPUs (AMD EPYC), summing to 63 s.", "r²SCAN relaxation (12 atoms, 245 k-points, 5 steps): 9 s on 16 vCPUs (AMD EPYC).", "r²SCAN single point with band energies (12 atoms, 384 k-points, bands at 109 k-points): 8 s on 16 vCPUs (AMD EPYC).", "r²SCAN single point with density of states (12 atoms, 144 k-points, 1,152-point k-mesh for the density of states): 13 s on 4 vCPUs (AMD EPYC).", "r²SCAN+SOC single point with density of states (12 atoms, 144 k-points, 1,152-point k-mesh for the density of states): 25 s on 16 vCPUs (AMD EPYC).", "Together these used 17 vCPU-minutes."]}}